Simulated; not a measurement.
{"formula": "TiFe2Al5", "space_group": "I4/mmm", "property": "optical response and colour of a metal", "method": {"name": "r²SCAN", "program": "dft", "known_error": "In our tests on 21 metals, its reflectance near 633 nm missed the measured one by 4 percentage points in the median, but by 19 to 28 in copper, TiN and AuAl₂, and in an earlier test by 38 in VN."}, "notes": ["The spectrum is that of independent particles, without local fields or spin–orbit coupling. The free electrons' damping isn't calculated, but taken as 0.1 eV. The transitions between bands are smeared by 0.1 eV, and their lifetimes, which would smooth peaks and dips, are left out.", "A reflectance is a flat surface's at normal incidence, and the colour is that of its mirror reflection in daylight. They and ε are means over polarisations. The film is free-standing and has that mean ε, and the sunlight is AM1.5G. The sphere is far smaller than the wavelength, and a value for a range is a mean over photon energy.", "These are the figures of the magnetic order that is given, and can change much with that order. The plasma energy and colour can be far off if the moments are false.", "The lowest plasmon is taken as the first energy at which ε₁ rises through zero with an ε₂ under 2, or under 5 if that zero is sharp. The strongest peak of energy loss can lie far higher. Over 8 eV ε₁ often grazes zero, so the plasmon can be many eV wide, and another zero could have counted. Its energy hasn't been tested against measurement.", "The remaining notes are on the crystal's structure and ground state.", "r²SCAN puts the magnetic metals Cr, Fe and Co too low in energy beside many of their compounds, so one that has been made can seem unstable, most of all where that element is among its competing phases.", "r²SCAN can give a metal moments that are too large, or that the real one lacks, and can choose the wrong order."], "structure": {"cell": {"a": 3.843, "c": 15.294}, "sites": [["Ti", "2a", 0, 0, 0], ["Fe", "4e", 0, 0, 0.2471], ["Al", "2b", 0, 0, 0.5], ["Al", "8g", 0, 0.5, 0.1352]], "relaxed_in": "r²SCAN", "starting_structure": "a calculated one from the Alexandria database"}, "values": {"unscreened_plasma_energy_of_free_electrons_eV": 3.25, "least_unscreened_plasma_energy_over_polarisations_eV": 2.3, "polarisation_of_plasmon_and_onset": "across c", "lowest_plasmon_eV": 17.35, "interband_onset_eV": null, "reflectance_percent": {"450 nm": 52, "550 nm": 54, "633 nm": 56, "650 nm": 56}, "permittivity_at_633_nm": {"ε1": 2.5, "ε2": 26}, "interband_ε2": {"0.5 eV": 47, "0.75 eV": 39, "1 eV": 34, "1.25 eV": 31, "1.5 eV": 27, "2 eV": 25, "3 eV": 15, "5 eV": 12}, "colour_CIELAB": {"L*": 79, "a*": 1, "b*": 2, "C*": 3}, "sunlight_absorbed_by_an_opaque_piece_percent": 43, "daylight_through_a_10_nm_film_percent": 19, "width_of_hyperbolic_range_eV": 0.0, "absorption_of_a_small_sphere_in_water_um2_per_um3": {"400 to 700 nm": 13, "700 to 1350 nm": 4.4}, "mean_interband_ε2_from_800_to_2500_nm": 35}, "ground_state": {"method": "r²SCAN", "program": "dft", "energy_above_hull_meV_per_atom": 22, "magnetic_order": "ferromagnetic"}, "notes_on_the_results": {"notes": ["The free electrons' plasma energy is 3.25 eV (3.6 across c and 2.3 along c). The plasmon is given for light polarised across c, where the crystal conducts best. That polarisation's ε₁ first rises through zero at 0.95 eV, but with an ε₂ of 34 that is too damped to count as a plasmon. The lowest zero that is sharp, or has little loss, is the plasmon at 17.35 eV.", "For light polarised across c, the ε₂ of the transitions between bands is already over 1 at 0.3 eV, the lowest energy that is looked at, so no onset is given. A clear window, in which it stays under 1 just above the plasmon, is looked for only where the plasmon lies under 5 eV.", "At 633 nm, depending on the polarisation, it reflects 54% across c and 61% along c, a contrast of 7 points.", "The absorption of a small sphere of it in water has no strong, clear peak between 0.5 and 5 eV, but rises to 44 μm² per μm³ by 5 eV. The sphere's plasmon needs ε₁ near −3.5 and a small ε₂.", "From 2.12 eV to 4.51 eV, ε₁ is negative for one polarisation and positive for another, and that is the widest of several such stretches. But to count as hyperbolic it has to be larger in size than ε₂ in both, and no such range is 0.05 eV wide. Within that stretch it comes nearest at 2.80 eV, where ε is 2.6 + 16i across c and −6.5 + 17i along c."]}, "run_times": {"this_property": ["r²SCAN single point with independent-particle optics (8 atoms, 1,152 k-points, 84 bands, k·p interpolation between the k-points, spin-polarised): 40 s on 16 vCPUs (AMD EPYC)."]}}